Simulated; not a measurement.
{"formula": "Ca2IrCdN", "space_group": "P4/mmm", "property": "Mössbauer parameters", "of": {"nucleus": "193Ir"}, "method": {"name": "r²SCAN", "program": "dft", "known_error": "These runs use's own PAW data, which differ from the ground state's."}, "notes": ["Spin–orbit coupling is left out, which can move the gradients at and beside Ir. In our tests it moved some heavy elements' by next to nothing, and Bi's in Bi₂Se₃ by over half."], "values": {"sites": {"Ir": {"isomer_shift_mm_per_s": 1.13, "quadrupole_splitting_mm_per_s": -6.3, "Vzz_1e21_V_per_m2": -40.9, "asymmetry": 0, "Vzz_axis": "along c (towards a neighbouring N)"}}}, "structure": {"cell": {"a": 5.082, "c": 3.795}, "sites": [["Ca", "2e", 0, 0.5, 0.5], ["Ir", "1a", 0, 0, 0], ["Cd", "1c", 0.5, 0.5, 0], ["N", "1b", 0, 0, 0.5]], "relaxed_in": "r²SCAN", "starting_structure": "a calculated one from the Open Quantum Materials Database"}, "ground_state": {"method": "r²SCAN", "program": "dft", "energy_above_hull_meV_per_atom": 5, "magnetic_order": "none"}, "notes_on_the_results": {"notes": ["The parameters are for atoms at rest. Velocities are for the γ ray of 73 keV. The splitting has the sign of eQVzz, for the ground level's tabulated quadrupole moment Q of +751 mb (Stone, IAEA, INDC(NDS)-0833, 2021).", "By Löwdin's projections in the DFT code, Ir's d orbitals hold 7.80 electrons, and dxy + dx²−y² − (dxz + dyz)/2 − dz² is +0.88, with z along the axis of Vzz. These counts move charge from anions to cations, so they compare only between sites with like neighbours, and to about 0.03 electron. A positive imbalance makes Vzz more positive, but uneven p orbitals, which aren't counted, often outweigh it.", "The isomer shift is against Ir metal, from the density at the nucleus by a straight line that is fitted to the measured shifts of 7 sites. So few sites make the known error itself unsure, and five of them are complex ions, which we calculated in salts of our own choice."]}, "run_times": {"this_property": ["r²SCAN single point with electric field gradients (5 atoms, 3,840 k-points): 71 s on 4 vCPUs (Intel Xeon).", "r²SCAN single point with electric field gradients on a coarser k-mesh as a check (5 atoms, 1,944 k-points): 51 s on 4 vCPUs (Intel Xeon).", "r²SCAN single point (5 atoms, 882 k-points): 17 s on 4 vCPUs (Intel Xeon).", "Together these used 9.3 vCPU-minutes."]}}